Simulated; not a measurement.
{"formula": "Y3Cu2Au", "space_group": "P4/mmm", "property": "Bader charges", "method": {"name": "r²SCAN, with Bader's analysis of the density", "program": "our DFT code", "known_error": "In our tests on over 100 crystals, our DFT code's and VASP's mean charges of an element differed by 0.01 e in the median, and by about 0.3 e at most, in perchlorates, where our DFT code's match a calculation with all the electrons."}, "notes": ["Sites are numbered by element in the order of the structure's list, and are given only where an element's atoms differ by 0.05 e or more.", "A Bader charge is not an oxidation state: in a salt it's usually smaller, and in an alloy it also counts how the atoms share the space.", "Our own script averages the atoms' charges, and gives any maximum of the density on a bond between two like atoms of a non-metal or metalloid to those atoms.", "Electrons between the atoms, as in an electride, count as an atom's unless the density has a maximum there.", "The values leave out spin–orbit coupling."], "values": {"mean_charges_e": {"Y": 1.58, "Cu": -1.49, "Au": -1.76}, "charges_of_unlike_sites_e": {"Y1": 1.51, "Y2": 1.62}, "mean_basin_volumes_Å3": {"Y": 16.4, "Cu": 25.1, "Au": 30.0}}, "structure": {"cell": {"a": 3.509, "c": 10.509}, "sites": [["Y", "1a", 0, 0, 0], ["Y", "2g", 0, 0, 0.3269], ["Cu", "2h", 0.5, 0.5, 0.1618], ["Au", "1d", 0.5, 0.5, 0.5]], "relaxed_in": "r²SCAN", "starting_structure": "a calculated one from the Alexandria database"}, "ground_state": {"method": "r²SCAN", "program": "our DFT code", "energy_above_hull_meV_per_atom": 29, "magnetic_order": "none"}, "run_times": {"this_property": ["Our DFT code, r²SCAN single point with Bader charges (6 atoms, 726 k-points): 15 s on 4 vCPUs (AMD EPYC)."]}}